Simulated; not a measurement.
{"formula": "ZrNi6Ga", "space_group": "P4/mmm", "property": "electric field gradients and quadrupole couplings", "method": {"name": "r²SCAN", "program": "our DFT code", "known_error": "In our tests on 74 crystals, none a known magnet or with a U, 83 quadrupole couplings lay typically 10% from the measured ones, but small ones can be far off, and in four salts with nearly degenerate d orbitals Fe's Mössbauer splittings were mostly 1.6 to 3 times too large."}, "notes": ["The gradients are for atoms at rest. Vzz is the tensor's principal value of largest size. A coupling is the size of eQVzz/h, for the isotope's tabulated quadrupole moment Q (Stone, IAEA, INDC(NDS)-0833, 2021). A site's number counts its element's sites in the structure's order.", "The gradients are those of the magnetic state, whose order, uneven filling of the orbitals or slight distortion can give a site a gradient or an asymmetry that the structure's symmetry forbids. Where it makes a site's atoms differ, the largest is given. An NQR line leaves out the hyperfine field of that order, which would split it."], "caution": "Some of these results are doubtful; see the notes after them.", "values": {"sites": {"Zr": {"Vzz_1e21_V_per_m2": 1.56, "asymmetry": 0.0, "isotope": "91Zr", "quadrupole_coupling_size_MHz": 6.65, "highest_NQR_line_MHz": 1.99}, "Ni1": {"Vzz_1e21_V_per_m2": -4.3, "asymmetry": 0.0, "isotope": "61Ni", "quadrupole_coupling_size_MHz": 16.9, "highest_NQR_line_MHz": 8.43}, "Ni2": {"Vzz_1e21_V_per_m2": -1.7, "asymmetry": 0.0, "isotope": "61Ni", "quadrupole_coupling_size_MHz": 6.65, "highest_NQR_line_MHz": 3.32}, "Ni3": {"Vzz_1e21_V_per_m2": -2.83, "asymmetry": 0.12, "isotope": "61Ni", "quadrupole_coupling_size_MHz": 11.1, "highest_NQR_line_MHz": 5.56}, "Ga": {"Vzz_1e21_V_per_m2": -0.5, "asymmetry": 0.0, "Vzz_axis": "along c", "isotope": "69Ga", "quadrupole_coupling_size_MHz": 2.08, "highest_NQR_line_MHz": 1.04}}}, "structure": {"cell": {"a": 3.673, "c": 7.071}, "sites": [["Zr", "1a", 0, 0, 0], ["Ni", "1c", 0.5, 0.5, 0], ["Ni", "1d", 0.5, 0.5, 0.5], ["Ni", "4i", 0, 0.5, 0.2654], ["Ga", "1b", 0, 0, 0.5]], "relaxed_in": "r²SCAN", "starting_structure": "a guess, made by putting other elements into another crystal's structure, and relaxing or resizing it with learned potentials"}, "ground_state": {"method": "r²SCAN", "program": "our DFT code", "energy_above_hull_meV_per_atom": 8, "magnetic_order": "ferromagnetic"}, "notes_on_the_results": {"notes": ["By Löwdin's projections, Ga's p orbital along the axis of Vzz holds 0.92 electrons, and the two across it 0.89 each on average. These counts move charge from anions to cations, so they compare only between sites with like neighbours, and to about 0.03 electron. In our tests an imbalance of under 0.2 electron followed the gradient poorly.", "The gradient at Ni1, Ni2 and Ni3 is less sure than the known error says. In our repeats of gradients over 0.3 × 10²¹ V/m² that passed our other checks, our DFT code's and VASP's sizes differed by over a quarter at 17 of 48 sites of Ni and 12 of 44 of Ir, against 4% of all others.", "At Zr, Ni1, Ni2 and Ni3, a coarser mesh of k-points may change the gradient by up to a quarter, or by 0.04 × 10²¹ V/m² where it is small.", "The remaining notes are on the crystal's structure and ground state.", "DFT often gives a metal weak moments that the real one lacks, so this one's may not be real."]}, "run_times": {"this_property": ["Our DFT code, r²SCAN single point with electric field gradients, 2 runs (8 atoms, spin-polarised): 46 s (1,960 k-points) and 69 s (3,872 k-points) on 16 vCPUs (AMD EPYC).", "Our DFT code, r²SCAN single point (8 atoms, 968 k-points, spin-polarised): 93 s on 4 vCPUs (AMD EPYC).", "Together these used 37 vCPU-minutes."]}}